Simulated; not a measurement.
{"title": "H₂O breaking the Si–O back bond of (*O)₂Si(OH)₂, with a second H₂O as the proton's relay, on amorphous SiO₂ with 1.4 free OH per nm² (after 1 H₂O), at site 2", "sort": "cleavage of a back bond", "process": "chemical etching, by neutral molecules or atoms in a vacuum, with no ions, light or solvent", "equation": "(*O)₂Si(OH)₂ + H₂O(g) + H₂O(g) → (*O)Si(OH)₃ + *OH + H₂O(g)", "notation": "A star marks an atom that is bound to the rest of the solid, a dot a dangling bond, and (g) one molecule or atom in the gas.", "surface": "amorphous SiO₂ with 1.4 free OH per nm². The surface had already been through (*O)₃Si(OH) + H₂O(g) → (*O)₂Si(OH)₂ + *OH. Each earlier step gave the lowest such product that a search found, whatever its barrier. The values are those of this slab's site 2 alone, and a glass's other sites can differ widely, even with the same formula.", "molecules": ["H₂O, water"], "series": [{"series": "A molecule breaks one of a surface atom's bonds (the etchant: H₂O; the surface: amorphous SiO₂ with 1.4 free OH per nm²; the site: 2; the bond: to *O (a back bond); the atom's end groups: (OH)₂; the atom's bonds to the solid: 2; the earlier steps: 1 × H₂O)", "what_changes": "the proton's relay", "here": "H₂O"}, {"series": "A molecule breaks one of a surface atom's bonds (the etchant: H₂O; the proton's relay: H₂O; the atom's end groups: (OH)₂; the atom's bonds to the solid: 2; the earlier steps: 1 × H₂O; the kind of bond: one to the solid)", "what_changes": "the surface and its site, and where an atom has unlike bonds the one that breaks", "here": "amorphous SiO₂ with 1.4 free OH per nm²; site 2; (*O)₂Si(OH)₂; bond to *O (a back bond)"}, {"series": "A molecule breaks one of a surface atom's bonds (the etchant: H₂O; the proton's relay: H₂O; the surface: amorphous SiO₂ with 1.4 free OH per nm²; the site: 2; the atom's end groups at first: (OH); the kind of bond: one to the solid; the earlier steps' gas: H₂O)", "what_changes": "the number of earlier steps on that atom", "here": "1, (*O)₂Si(OH)₂, bond to *O (a back bond)"}], "method": {"slab": "The slab was cut from a glass that the learned potential PET-MAD-S 1.6 quenched from the melt, and that r²SCAN+rVV10 relaxed to zero stress. Its lower part is held, and the cut bonds there are capped with H or OH. That potential chose which silanols to condense, and annealed the top, and r²SCAN+rVV10 then chose among several forms. For this record DFT relaxed all but the 34 held atoms of the slab's 98 (Si₂₉H₁₀O₅₉), in a periodic cell of 12.05 by 12.04 Å at 91° (1.45 nm²) that is 25 Å high. The cell's sides and the held atoms' places were set beforehand, with our DFT code, another plane-wave PAW code.", "dft": "Plane-wave PAW DFT in VASP 6.6.1, with a cutoff of 500 eV, the Γ point alone, Gaussian smearing of 0.01 eV and a dipole correction. Each gas is one molecule in a box, at the same cutoff. The PAW datasets are VASP's H_GW, O_GW_new and Si, whose projectors are applied in real space on slabs. Structures were converged on r²SCAN+rVV10's own forces, to 0.03 eV/Å unless a doubt says otherwise, by our optimiser, in which a learned potential only chooses the next point. Each energy is then a single point from a fresh start, with its total moment held at a whole number. Where a closed shell on a slab had orbitals that polarise easily, or a narrow gap, a start with opposed moments was tried too, and a triplet if that won, if the gap was narrow or, in r²SCAN+rVV10, if one atom had filled and empty levels close together. A molecule with a small gap was tried at other total moments. Other methods began from r²SCAN+rVV10's moments, and on a slab kept an open shell's total. The lowest state is given, and that search can miss a lower one. The values in HSE06-D3(BJ), rev-vdW-DF2 and RPBE are such single points on r²SCAN+rVV10's structures, and not those methods' own minima or saddles. RPBE has no dispersion term, so can put a state that dispersion binds, as it does a large adsorbed molecule, far too high. Short launches in RPBE start each run, seed its spins, and print the charges of r²SCAN+rVV10's orbitals, which they then hold still. Their energies and forces, of which VASP can warn, aren't used. HSE06's exact exchange is on VASP's coarser grid (PRECFOCK = Fast), which by an estimate puts about 1% of such cases off by 0.02 to 0.05 eV, or over 10% of a small value.", "search": "Paths were searched with the potential PET-MAD (PET-MAD-S 1.6, learned from r²SCAN without spin), with D3(BJ) added. From 2 choices of reacting atoms it relaxed 245 poses with the bonds half made, tried to climb from 38 of them to saddles, and drove the bonds from 16 other starts, and found 41 paths, repeats included. 6 of the lowest paths were then tried in DFT. The record gives one that runs downhill from the gas if there is one, and otherwise the lowest, preferring those without side reactions. Each saddle has a negative curvature in DFT, and was followed down on both sides. A lower path, or another reaction altogether, may exist. Any barrier between the gas and the path's start wasn't searched for in DFT. Beside those counts, a second search from 40 new starts, with another learned potential, offered DFT two further paths. The lowest product was also sought by a second search, from new starts. Adsorbed forms were then sought again, by 236 relaxations on PET-MAD, this time also keeping those in which a proton passes to a base. DFT relaxed none of the new forms.", "clusters": "A value “on a cluster” is the slab's in HSE06-D3(BJ), plus the named method's less HSE06-D3(BJ)'s on H18O15Si7, which is cut from each structure around the reacting atoms, with H on its 12 cut bonds. A gas is its own cluster. Those runs are PySCF's, all-electron and scalar-relativistic (X2C), with density fitting and no counterpoise correction. The functionals are in x2c-TZVPPall with added diffuse functions, and the VV10 and rVV10 terms are evaluated on densities that were converged without them. Whatever the cluster leaves out, such as most of a molecule's binding by dispersion, stays the hybrid's. As a test of the cut, the change from r²SCAN+rVV10 to HSE06-D3(BJ) in the barrier differs by 0.05 eV between cluster and slab, or 6% of that value. In six steps of deposition, ωB97M-V's values on a cluster lay a mean 0.07 eV (6%) from its values on the whole slab in our DFT code, mostly binding more, and 0.19 eV (25%) for one adsorption.", "zero_point_terms": "They are harmonic, from the vibrations of 14 atoms at and around the reacting bonds, with all the others held. DFT's are from central differences of 0.03 Å, which soften the turning of an X–H, so that a free H₂'s or HF's reads up to about 200i cm⁻¹. "}, "known_errors": ["Where 17 saddles from the same search were set against experiments, mostly for small molecules on silicon and metals, r²SCAN+rVV10's energy from the gas was off by 0.38 eV on average (70% of their mean size), and too low in 16. Against seven measured activation energies of eliminations from silanes, halodisilanes and germanes in the gas, r²SCAN+rVV10 with zero-point terms was off by 0.18 eV on average (8%), and missed our mark on the changes between like reactions (0.28 eV off, or about 100% of their mean size). On those molecules ωB97M-V (7%) and CCSD(T) (5%) met our marks. The highest step of one atom's removal didn't predict the measured activation energies of eight whole etches of Si and SiO₂, and missed our mark. Three of those, all by halogens or their atoms, had a stage for which no path to a stable product was found, and the other five were off by 0.8 eV on average (about 80%). These checks, and any counts of repeated searches, are from calculations in our DFT code, another code. The quickest 26 of 28 steps that were searched afresh in both codes had the same sort of outcome, though in one a search found only a part of the path. Their r²SCAN+rVV10 barriers and other energies differed by a mean 0.018 eV (under 2%), and by at most 0.05 eV but for two reaction energies (0.13 and 0.28 eV), whose searches probably found different products. The other 2 weren't compared.", "In a random 44 steps with a whole barrier, a harder search from another seed moved that by a mean 0.04 eV (3%), and lowered no highest saddle by over 0.05 eV, but in two it found only a barrier 0.3 or 0.5 eV (5 or 48%) higher. Of eight with a partial or stray path, it lowered one by 1.05 eV (75% of those barriers' mean). Of 11 with no barrier, it gave a saddle in one. ", "Energies are electronic ones, extrapolated to no smearing, with no zero-point, thermal or entropy terms and no spin–orbit coupling. They hold for this slab and coverage, and the slab's size wasn't varied for this case.", "A lower adsorbed form may still lie nearby. ", "A surface that earlier steps prepared may not be in its lowest form. "], "doubts": ["This is one patch of 1.5 nm² of one glass, whose sites differ from each other and from other patches'. It has strained small rings, and hollows about 5 Å deep. Its two silanols are a vicinal pair, with no hydrogen bond. One top Si is strongly flattened, and may be unusually reactive.", "Some of these results are doubtful; see the notes after them."], "reacting_bonds": {"mechanism_searched": "The reacting Si atom gains OH, and the O atom from which it parts gains H. The proton goes by way of a second H₂O, which takes it and gives up one of its own.", "site_and_mechanism": "by a relay", "bonds_to_form": ["Si72–O99", "O102–H100", "O70–H103"], "bonds_to_break": ["O99–H100", "O102–H103", "Si72–O70"]}, "outcome": "Two saddles were found on the path. The step's largest rise is from the adsorbed complex to the products apart.", "values": [{"quantity": "barrier", "definition": "The energy of saddle 1 less that of the adsorbed complex. It's the path's largest rise from a minimum to a later saddle. The path itself starts 0.11 eV above the latter, and no barrier between those two was calculated.", "eV": {"r²SCAN+rVV10": 0.96, "HSE06-D3(BJ)": 0.99, "rev-vdW-DF2": 0.81, "RPBE": 0.7, "ωB97M-V on a cluster": 0.92}, "agreement": "The slab's 3 methods with dispersion span 0.18 eV, or 19% of r²SCAN+rVV10's value.", "zero_point_term_to_add_eV": {"r²SCAN+rVV10": 0.03}}, {"quantity": "saddle's energy from the gas", "definition": "The energy of saddle 1 less that of the reactants apart. It's negative where the saddle lies below the gas's level.", "eV": {"r²SCAN+rVV10": -0.45, "HSE06-D3(BJ)": -0.3, "rev-vdW-DF2": -0.36, "RPBE": 0.63, "ωB97M-V on a cluster": -0.28}, "agreement": "The slab's 3 methods with dispersion agree on the sign, and span 0.15 eV, or 33% of r²SCAN+rVV10's value. RPBE, without dispersion, has the opposite sign to r²SCAN+rVV10.", "zero_point_term_to_add_eV": {"r²SCAN+rVV10": 0.25}}, {"quantity": "reverse barrier", "definition": "The energy of saddle 1 less that of the path's end. It's the largest such rise on the way back from the path's end.", "eV": {"r²SCAN+rVV10": 0.26, "HSE06-D3(BJ)": 0.31, "rev-vdW-DF2": 0.24, "RPBE": 0.49, "ωB97M-V on a cluster": 0.28}, "agreement": "The slab's 3 methods with dispersion span 0.07 eV, or 27% of r²SCAN+rVV10's value.", "zero_point_term_to_add_eV": {"r²SCAN+rVV10": 0.04}}, {"quantity": "largest rise", "definition": "Each method's own largest rise from one state to a later one, between the reactants and the products, among the states that it calculated. In r²SCAN+rVV10 it's from the adsorbed complex to the products apart. In r²SCAN+rVV10 its surface after the step lies 0.21 eV above the lowest product found, so a better way to the gas may need up to that much less.", "eV": {"r²SCAN+rVV10": 1.19, "HSE06-D3(BJ)": 1.13, "rev-vdW-DF2": 1.02, "RPBE": 0.7, "ωB97M-V on a cluster": 1.07}, "agreement": "The slab's 3 methods with dispersion span 0.17 eV, or 14% of r²SCAN+rVV10's value.", "zero_point_term_to_add_eV": {"r²SCAN+rVV10": -0.13}}, {"quantity": "adsorption energy", "definition": "The energy of the adsorbed complex less that of the reactants apart. It's negative where the gas binds, before it reacts. Only places near the reacting sites were searched.", "eV": {"r²SCAN+rVV10": -1.4, "HSE06-D3(BJ)": -1.29, "rev-vdW-DF2": -1.17, "RPBE": -0.07, "ωB97M-V on a cluster": -1.2}, "agreement": "The slab's 3 methods with dispersion agree on the sign, and span 0.23 eV, or 16% of r²SCAN+rVV10's value. RPBE, without dispersion, has the same sign as r²SCAN+rVV10.", "zero_point_term_to_add_eV": {"r²SCAN+rVV10": 0.22}}, {"quantity": "reaction energy", "definition": "The energy of the products apart less that of the reactants apart. It's negative where the step releases energy. The surface after was relaxed from this path's end, and may not be in its lowest form.", "eV": {"r²SCAN+rVV10": -0.21, "HSE06-D3(BJ)": -0.16, "rev-vdW-DF2": -0.15, "RPBE": 0.25, "ωB97M-V on a cluster": -0.12}, "agreement": "The slab's 3 methods with dispersion agree on the sign, and span 0.06 eV, or 29% of r²SCAN+rVV10's value. RPBE, without dispersion, has the opposite sign to r²SCAN+rVV10.", "zero_point_term_to_add_eV": {"r²SCAN+rVV10": 0.09}}, {"quantity": "reaction energy to the lowest product found", "definition": "The same equation's energy, to the lowest product of a separate search over sites and conformers, which a learned potential proposed and DFT relaxed. No path to that product was calculated. This case's series take this value. Its route or site: by a relay. In it O60 is bonded to H103 and Si46; Si72 is bonded to O91, O96, O99 and O70; O99 is bonded to H101 and Si72; H103 is bonded to O60.", "eV": {"r²SCAN+rVV10": -0.42, "HSE06-D3(BJ)": -0.42, "rev-vdW-DF2": -0.46, "RPBE": -0.4}, "agreement": "The slab's 3 methods with dispersion agree on the sign, and span 0.04 eV, or 10% of r²SCAN+rVV10's value. RPBE, without dispersion, has the same sign as r²SCAN+rVV10."}, {"quantity": "reaction energy before anything leaves", "definition": "The energy of the path's end less that of the reactants apart.", "eV": {"r²SCAN+rVV10": -0.71, "HSE06-D3(BJ)": -0.61, "rev-vdW-DF2": -0.6, "RPBE": 0.14, "ωB97M-V on a cluster": -0.56}, "agreement": "The slab's 3 methods with dispersion agree on the sign, and span 0.11 eV, or 15% of r²SCAN+rVV10's value. RPBE, without dispersion, has the opposite sign to r²SCAN+rVV10.", "zero_point_term_to_add_eV": {"r²SCAN+rVV10": 0.2}}, {"quantity": "desorption energy of what leaves", "definition": "The energy of the products apart less that of the path's end. It includes the surface's relaxation afterwards, and no barrier to it was searched for. In r²SCAN+rVV10 its surface after the step lies 0.21 eV above the lowest product found, so a better way to the gas may need up to that much less.", "eV": {"r²SCAN+rVV10": 0.5, "HSE06-D3(BJ)": 0.46, "rev-vdW-DF2": 0.45, "RPBE": 0.1, "ωB97M-V on a cluster": 0.44}, "agreement": "The slab's 3 methods with dispersion agree on the sign, and span 0.05 eV, or 10% of r²SCAN+rVV10's value. RPBE, without dispersion, has the same sign as r²SCAN+rVV10.", "zero_point_term_to_add_eV": {"r²SCAN+rVV10": -0.11}}], "rate_constants": {"about": "log₁₀ of rates in s⁻¹ over one saddle at one site, by harmonic transition-state theory. Each takes its method's energies, and r²SCAN+rVV10's quantum vibrations of the atoms that the zero-point terms cover, with those under 50 cm⁻¹ raised to that. The spread is that of the methods with dispersion. It isn't the whole error, since tunnelling, other paths, anharmonic motion and the other atoms' entropy are left out. None is given where a barrier is too low for the theory, or from a molecule that the method binds by under 3kT. They haven't been checked against measurements, and aren't rates of growth or etching.", "tables": [{"of": "From the adsorbed complex over saddle 1. The molecule can desorb instead, so this doesn't rank gases by how readily they react. The products lie above this saddle, so the whole step can be far slower. ", "rates": [{"celsius": 25, "log10_per_second": {"r²SCAN+rVV10": -3.8, "HSE06-D3(BJ)": -4.3, "rev-vdW-DF2": -1.3, "RPBE": null, "ωB97M-V on a cluster": -3.1}, "spread_in_decades": 3.0}, {"celsius": 250, "log10_per_second": {"r²SCAN+rVV10": 3.6, "HSE06-D3(BJ)": 3.3, "rev-vdW-DF2": 5.0, "RPBE": null, "ωB97M-V on a cluster": 4.0}, "spread_in_decades": 1.7}, {"celsius": 600, "log10_per_second": {"r²SCAN+rVV10": 7.6, "HSE06-D3(BJ)": 7.5, "rev-vdW-DF2": 8.5, "RPBE": null, "ωB97M-V on a cluster": 7.9}, "spread_in_decades": 1.0}]}, {"of": "Backwards from the path's end over saddle 1. The molecule can desorb instead, so this doesn't rank gases by how readily they react.", "rates": [{"celsius": 25, "log10_per_second": {"r²SCAN+rVV10": 6.3, "HSE06-D3(BJ)": 5.5, "rev-vdW-DF2": 6.7, "RPBE": null, "ωB97M-V on a cluster": 6.1}, "spread_in_decades": 1.2}, {"celsius": 250, "log10_per_second": {"r²SCAN+rVV10": 8.4, "HSE06-D3(BJ)": 7.9, "rev-vdW-DF2": 8.6, "RPBE": null, "ωB97M-V on a cluster": 8.2}, "spread_in_decades": 0.7}, {"celsius": 600, "log10_per_second": {"r²SCAN+rVV10": 9.4, "HSE06-D3(BJ)": 9.1, "rev-vdW-DF2": 9.5, "RPBE": null, "ωB97M-V on a cluster": 9.3}, "spread_in_decades": 0.4}]}]}, "notes": ["Where two minima follow each other on the path, the saddle between them wasn't located. They can differ in conformation or in bonding.", "Si72–O70 parted between intermediate 2 and the path's end, along a rough scan that rose by 0.05 eV at most and stayed below the highest saddle."], "states": {"about": "All of these are r²SCAN+rVV10's, unless a key names another method. An atom's number is its place in the cell, and a bonded neighbour is any atom within about 1.3 times the sum of the covalent radii, which at a saddle can be a mere contact. Energies count from the surface before the step, with any arriving gas far away. An imaginary wavenumber is from DFT's curvature along a direction that the optimiser's model gave, so its size is roughly a lower limit. Stiff vibrations are the harmonic ones above 1300 cm⁻¹, of the atoms around the reacting bonds alone. A slab's gap and edges are those of the whole thin slab at its k-points, surface states and underside included, so they aren't the material's own. Where a molecule has no bound empty level, its LUMO is a state of its box. The dipole is the whole cell's, and is positive where its positive end is on top. Bader's charges are from VASP's smooth valence density, in basins that critic2 found, and in tests lay up to 0.23 e from those of our DFT code (about 6% of Si's, and 10% of H's). ", "in_order": [{"state": "the surface before the step", "is": "a minimum", "lengths_Å": {"Si72–O70": 1.63}, "stiff_vibrations_per_cm": [3746, 3831], "bonded_neighbours_Å": {"O70": "Si79 1.62, Si72 1.63", "Si72": "O60 1.61, O96 1.62, O70 1.63, O91 1.63"}, "bader_charges_e": {"O70": -1.62, "Si72": 3.24}, "gap_eV": {"r²SCAN+rVV10": 5.76, "HSE06-D3(BJ)": 6.86}, "band_edges_from_the_vacuum_eV": {"r²SCAN+rVV10": {"highest_filled": -7.64, "lowest_empty": -1.88}, "HSE06-D3(BJ)": {"highest_filled": -8.57, "lowest_empty": -1.71}}, "dipole_e_Å": -0.33, "angles_deg": {"Si72–O70–Si79": 124}}, {"state": "the first arriving gas", "is": "a molecule of H₂O", "lengths_Å": {"O99–H100": 0.96}, "stiff_vibrations_per_cm": [1629, 3778, 3882], "bonded_neighbours_Å": {"O99": "H100 0.96, H101 0.96", "H100": "O99 0.96"}, "bader_charges_e": {"O99": -1.25, "H100": 0.62}, "homo_lumo_gap_eV": {"r²SCAN+rVV10": 7.19, "HSE06-D3(BJ)": 7.95}}, {"state": "the second arriving gas", "is": "a molecule of H₂O", "lengths_Å": {"O102–H103": 0.96}, "stiff_vibrations_per_cm": [1629, 3778, 3882], "bonded_neighbours_Å": {"O102": "H103 0.96, H104 0.96", "H103": "O102 0.96"}, "bader_charges_e": {"O102": -1.25, "H103": 0.62}, "homo_lumo_gap_eV": {"r²SCAN+rVV10": 7.19, "HSE06-D3(BJ)": 7.95}}, {"state": "the adsorbed complex", "is": "a minimum off the path, the lowest that was found with the gas whole, which may lie at another site", "energy_eV": -1.4, "lengths_Å": {"O102–H100": 1.26, "O99–H100": 1.14, "O102–H103": 0.98, "O99–Si69": 1.75, "H104–O70": 1.69}, "stiff_vibrations_per_cm": [1339, 1680, 1735, 3339, 3431, 3570, 3616, 3787], "bonded_neighbours_Å": {"Si69": "O77 1.66, O58 1.69, O76 1.70, O99 1.75, O90 1.76", "O70": "Si79 1.64, Si72 1.66", "O99": "H101 0.96, H100 1.14, Si69 1.75", "H100": "O99 1.14", "O102": "H103 0.98, H104 0.99", "H103": "O102 0.98", "H104": "O102 0.99"}, "bader_charges_e": {"Si69": 3.27, "O70": -1.62, "O99": -1.4, "H100": 0.69, "O102": -1.33, "H103": 0.68, "H104": 0.71, "sum over the atoms from the gas": 0.02}, "gap_eV": {"r²SCAN+rVV10": 5.81, "HSE06-D3(BJ)": 6.88}, "dipole_e_Å": -0.06, "other_bonds_since_the_reactants": "Si69–O99 formed"}, {"state": "the path's start", "is": "a minimum", "energy_eV": -1.3, "lengths_Å": {"Si72–O99": 3.64, "O102–H100": 1.69, "O70–H103": 1.97, "O99–H100": 0.99, "O102–H103": 0.97, "Si72–O70": 1.64}, "other_bonds_since_the_reactants": "O50–Si71 formed"}, {"state": "saddle 1", "is": "a saddle", "energy_eV": -0.45, "lengths_Å": {"Si72–O99": 1.98, "O102–H100": 1.52, "O70–H103": 2.41, "O99–H100": 1.03, "O102–H103": 0.97, "Si72–O70": 1.67}, "angles_deg": {"H100–O99–Si72": 114, "O70–Si72–O99": 78, "O99–H100–O102": 179, "H103–O102–H100": 104, "O102–H103–O70": 106, "Si72–O70–H103": 128}, "stiff_vibrations_per_cm": [1651, 1680, 2594, 3518, 3704, 3744, 3800, 3807], "bonded_neighbours_Å": {"O70": "Si79 1.60, Si72 1.67", "Si72": "O60 1.65, O96 1.67, O70 1.67, O91 1.70, O99 1.98", "O99": "H101 0.96, H100 1.03, Si72 1.98", "H100": "O99 1.03", "O102": "H103 0.97, H104 0.98", "H103": "O102 0.97"}, "bader_charges_e": {"O70": -1.62, "Si72": 3.25, "O99": -1.37, "H100": 0.7, "O102": -1.32, "H103": 0.68}, "gap_eV": {"r²SCAN+rVV10": 5.72, "HSE06-D3(BJ)": 6.85}, "dipole_e_Å": -0.67, "other_bonds_since_the_reactants": "O50–Si71 formed"}, {"state": "intermediate 1", "is": "a minimum", "energy_eV": -0.61, "lengths_Å": {"Si72–O99": 1.78, "O102–H100": 1.39, "O70–H103": 2.4, "O99–H100": 1.08, "O102–H103": 0.97, "Si72–O70": 1.71}, "other_bonds_since_the_reactants": "O50–Si71 formed"}, {"state": "saddle 2", "is": "a saddle", "energy_eV": -0.55, "lengths_Å": {"Si72–O99": 1.72, "O102–H100": 1.1, "O70–H103": 1.69, "O99–H100": 1.34, "O102–H103": 1.0, "Si72–O70": 1.78}, "angles_deg": {"H100–O99–Si72": 123, "O70–Si72–O99": 86, "O99–H100–O102": 157, "H103–O102–H100": 93, "O102–H103–O70": 142, "Si72–O70–H103": 117}, "bonded_neighbours_Å": {"O70": "Si79 1.61, Si72 1.78", "Si72": "O96 1.66, O60 1.69, O99 1.72, O70 1.78, O91 1.78", "O99": "H101 0.96, Si72 1.72", "H100": "O102 1.10", "O102": "H104 0.99, H103 1.00, H100 1.10", "H103": "O102 1.00"}, "bader_charges_e": {"O70": -1.6, "Si72": 3.25, "O99": -1.43, "H100": 0.69, "O102": -1.31, "H103": 0.69}, "gap_eV": {"r²SCAN+rVV10": 5.58, "HSE06-D3(BJ)": 6.73}, "dipole_e_Å": -0.78, "other_bonds_since_the_reactants": "O50–Si71 formed"}, {"state": "intermediate 2", "is": "a minimum", "energy_eV": -0.63, "lengths_Å": {"Si72–O99": 1.66, "O102–H100": 0.97, "O70–H103": 1.04, "O99–H100": 1.96, "O102–H103": 1.47, "Si72–O70": 2.08}}, {"state": "the path's end", "is": "a minimum", "energy_eV": -0.71, "lengths_Å": {"Si72–O99": 1.63, "O102–H100": 0.97, "O70–H103": 0.99, "O99–H100": 1.97, "O102–H103": 1.67, "Si72–O70": 3.09}, "stiff_vibrations_per_cm": [1674, 3163, 3509, 3665, 3716, 3794, 3808], "bonded_neighbours_Å": {"O70": "H103 0.99, Si79 1.61", "Si72": "O96 1.62, O99 1.63, O60 1.64, O91 1.65", "O99": "H101 0.96, Si72 1.63", "H100": "O102 0.97", "O102": "H104 0.97, H100 0.97", "H103": "O70 0.99"}, "bader_charges_e": {"O70": -1.52, "Si72": 3.23, "O99": -1.46, "H100": 0.66, "O102": -1.27, "H103": 0.69}, "gap_eV": {"r²SCAN+rVV10": 5.43, "HSE06-D3(BJ)": 6.61}, "dipole_e_Å": -0.83}, {"state": "the surface after the step", "is": "a minimum", "lengths_Å": {"Si72–O99": 1.63, "O70–H103": 0.97, "Si72–O70": 3.11}, "stiff_vibrations_per_cm": [3462, 3724, 3804, 3814], "bonded_neighbours_Å": {"O70": "H103 0.97, Si79 1.62", "Si72": "O96 1.62, O99 1.63, O60 1.64, O91 1.64", "O99": "H101 0.96, Si72 1.63", "H103": "O70 0.97"}, "bader_charges_e": {"O70": -1.48, "Si72": 3.23, "O99": -1.45, "H103": 0.67}, "gap_eV": {"r²SCAN+rVV10": 5.8, "HSE06-D3(BJ)": 6.95}, "band_edges_from_the_vacuum_eV": {"r²SCAN+rVV10": {"highest_filled": -8.17, "lowest_empty": -2.38}, "HSE06-D3(BJ)": {"highest_filled": -9.12, "lowest_empty": -2.17}}, "dipole_e_Å": -0.7}, {"state": "the leaving gas", "is": "a molecule of H₂O", "lengths_Å": {"O102–H100": 0.96}, "stiff_vibrations_per_cm": [1633, 3778, 3881], "bonded_neighbours_Å": {"H100": "O102 0.96", "O102": "H104 0.96, H100 0.96"}, "bader_charges_e": {"H100": 0.61, "O102": -1.23}, "homo_lumo_gap_eV": {"r²SCAN+rVV10": 7.2, "HSE06-D3(BJ)": 7.96}}]}, "structures": {"about": "Positions in Å of the reacting groups and the atoms that hold them, with the vacuum along +z. The minima and saddles are r²SCAN+rVV10's. The slab is periodic in its plane, so two bonded atoms may be printed a cell apart.", "the path's start": "O60 8.12 5.94 13.05; O70 9.80 6.80 14.94; Si72 8.68 5.66 14.56; Si79 11.40 6.51 14.96; O91 7.47 5.67 15.61; O96 9.53 4.28 14.64; O99 5.90 7.66 15.80; H100 6.64 8.32 15.77; H101 5.36 7.84 15.03; O102 8.17 9.05 15.72; H103 8.90 8.46 15.50; H104 8.24 9.83 15.14", "saddle 1": "O60 8.09 6.02 13.15; O70 9.83 6.97 14.94; Si72 8.38 6.16 14.77; Si79 11.37 6.50 14.95; O91 6.87 5.82 15.49; O96 9.05 4.74 15.32; O99 7.80 8.05 14.96; H100 8.50 8.66 15.41; H101 6.93 8.27 15.30; O102 9.53 9.54 16.10; H103 10.29 8.96 16.22; H104 9.79 10.14 15.37", "saddle 2": "O60 8.09 6.05 13.17; O70 9.73 7.07 14.80; Si72 8.13 6.31 14.84; Si79 11.24 6.51 14.84; O91 6.46 5.71 15.04; O96 8.74 5.14 15.85; O99 7.56 7.84 15.39; H100 8.38 8.87 15.63; H101 6.62 7.82 15.59; O102 9.33 9.40 15.78; H103 9.87 8.60 15.50; H104 9.47 10.08 15.07", "the path's end": "O60 7.91 6.01 13.13; O70 9.92 7.69 14.60; Si72 7.31 6.03 14.66; Si79 11.24 6.84 14.93; O91 5.86 5.25 14.64; O96 8.35 5.31 15.67; O99 7.00 7.51 15.28; H100 8.07 8.70 16.43; H101 6.30 8.00 14.83; O102 8.80 9.33 16.36; H103 9.60 8.33 15.29; H104 8.47 9.98 15.73"}, "notes_on_the_results": {"doubts": ["In the adsorbed complex a molecule is bonded to Si69, away from the reacting bond. The gas binds there by 1.40 eV in r²SCAN+rVV10, so much of a barrier that counts from there may be its release."]}, "run_times": ["search for the lowest product with the learned potential PET-MAD and D3(BJ), 3 runs (98 to 104 atoms): 515 to 823 s each on 16 vCPUs (AMD EPYC).", "relaxations with the learned potential PET-MAD and D3(BJ) (98 atoms): 750 s on 8 vCPUs (AMD EPYC).", "search for the step's paths with the learned potential PET-MAD and D3(BJ) (104 atoms): 11,970 s on 16 vCPUs (AMD EPYC).", "starts for a second search with the learned potential PET-MAD and D3(BJ) (104 atoms): 254 s on 8 vCPUs (Intel Xeon).", "searches for saddles and their ends with a learned potential, and not DFT (104 atoms): 100 s on one shared H100.", "single points on a second search's paths with the learned potential PET-MAD and D3(BJ) (104 atoms): 213 s on 4 vCPUs (AMD EPYC).", "first guesses at the step's saddles with the learned potential PET-MAD and D3(BJ) (101 atoms): 482 s on 16 vCPUs (AMD EPYC).", "relaxations with a learned potential, and not DFT (101 atoms): 63 s on one shared H100.", "checks of the proposed structures with the learned potential PET-MAD and D3(BJ) (101 atoms): 45 s on 8 vCPUs (AMD EPYC).", "search for adsorbed complexes with the learned potential PET-MAD and D3(BJ), 2 runs (104 atoms): 1,050 to 1,081 s each on 16 vCPUs (AMD EPYC).", "single points of a molecule or a capped cluster in HSE06-D3(BJ), ωB97M-V, r²SCAN+rVV10, in a triple-zeta basis, in PySCF, 6 runs (34 to 40 atoms): 376 to 557 s each on 32 vCPUs (AMD EPYC, Intel Xeon).", "single points of a molecule or a capped cluster in HSE06-D3(BJ), ωB97M-V, r²SCAN+rVV10, in a triple-zeta basis, in PySCF, 2 runs (3 atoms): 8 to 12 s each on 8 vCPUs (AMD EPYC, Intel Xeon)."]}